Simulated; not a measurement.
{"formula": "GdRuCu", "space_group": "Imma", "property": "optical response and colour of a metal", "method": {"name": "r²SCAN", "program": "dft", "known_error": "In our tests on 21 metals, its reflectance near 633 nm missed the measured one by 4 percentage points in the median, but by 19 to 28 in copper, TiN and AuAl₂, and in an earlier test by 38 in VN."}, "notes": ["The spectrum is that of independent particles, without local fields or spin–orbit coupling. The free electrons' damping isn't calculated, but taken as 0.1 eV. The transitions between bands are smeared by 0.1 eV, and their lifetimes, which would smooth peaks and dips, are left out.", "A reflectance is a flat surface's at normal incidence, and the colour is that of its mirror reflection in daylight. They and ε are means over polarisations. The film is free-standing and has that mean ε, and the sunlight is AM1.5G. The sphere is far smaller than the wavelength, and a value for a range is a mean over photon energy.", "r²SCAN puts the filled d bands of Cu too high, so any transitions from them begin too low, in a true metal by some tenths of an eV. These are the figures of the magnetic order that is given, and can change much with that order. The plasma energy and colour can be far off if the moments are false. r²SCAN misplaces the f levels of Gd, so the transitions from or to them are unreliable.", "The lowest plasmon is taken as the first energy at which ε₁ rises through zero with an ε₂ under 2, or under 5 if that zero is sharp. The strongest peak of energy loss can lie far higher. Over 8 eV ε₁ often grazes zero, so the plasmon can be many eV wide, and another zero could have counted. Its energy hasn't been tested against measurement.", "The remaining notes are on the crystal's structure and ground state.", "r²SCAN can choose the wrong magnetic order in a metal."], "values": {"unscreened_plasma_energy_of_free_electrons_eV": 4.16, "least_unscreened_plasma_energy_over_polarisations_eV": 3.38, "polarisation_of_plasmon_and_onset": "along b", "lowest_plasmon_eV": 13.28, "interband_onset_eV": null, "reflectance_percent": {"450 nm": 56, "550 nm": 58, "633 nm": 60, "650 nm": 60}, "permittivity_at_633_nm": {"ε1": -1.4, "ε2": 27}, "interband_ε2": {"0.5 eV": 56, "0.75 eV": 52, "1 eV": 32, "1.25 eV": 33, "1.5 eV": 34, "2 eV": 26, "3 eV": 17, "5 eV": 8.4}, "plasmonic_quality_−ε1/ε2_at_633_nm": 0.05, "colour_CIELAB": {"L*": 81, "a*": 1, "b*": 2, "C*": 2}, "sunlight_absorbed_by_an_opaque_piece_percent": 39, "daylight_through_a_10_nm_film_percent": 18, "width_of_hyperbolic_range_eV": 0.0, "absorption_of_a_small_sphere_in_water_um2_per_um3": {"400 to 700 nm": 13, "700 to 1350 nm": 3.9}, "mean_interband_ε2_from_800_to_2500_nm": 39}, "structure": {"cell": {"a": 5.081, "b": 5.188, "c": 7.797}, "sites": [["Gd", "4e", 0, 0.25, 0.6278], ["Ru", "4a", 0, 0, 0], ["Cu", "4c", 0.25, 0.25, 0.25]], "relaxed_in": "r²SCAN", "starting_structure": "a guess, made by putting other elements into another crystal's structure, and relaxing or resizing it with learned potentials"}, "ground_state": {"method": "r²SCAN", "program": "dft", "energy_above_hull_meV_per_atom": 0, "magnetic_order": "ferromagnetic"}, "notes_on_the_results": {"notes": ["The free electrons' plasma energy is 4.16 eV (3.6 along a, 5.3 along b and 3.4 along c). The plasmon is given for light polarised along b, where the crystal conducts best. With the transitions between bands, the lowest plasmon lies at 13.28 eV, where that polarisation's ε₁ rises through zero and ε₂, with the free electrons' part, is 1.5.", "For light polarised along b, the ε₂ of the transitions between bands is already over 1 at 0.3 eV, the lowest energy that is looked at, so no onset is given. A clear window, in which it stays under 1 just above the plasmon, is looked for only where the plasmon lies under 5 eV.", "At 633 nm, by axis, ε is 6.0 + 32i along a, −6.4 + 20i along b and −3.8 + 28i along c. Depending on the polarisation, it reflects 59% along a, 61% along b and 61% along c, a contrast of 3 points by the unrounded values.", "The absorption of a small sphere of it in water has no strong, clear peak between 0.5 and 5 eV, but rises to 64 μm² per μm³ by 5 eV. The sphere's plasmon needs ε₁ near −3.5 and a small ε₂.", "From 0.60 eV to 2.11 eV, ε₁ is negative for one polarisation and positive for another. But to count as hyperbolic it has to be larger in size than ε₂ in both, and no such range is 0.05 eV wide. Within that stretch it comes nearest at 1.08 eV, where ε is 4.4 + 28i along a, −22 + 37i along b and 17 + 30i along c."]}, "run_times": {"this_property": ["r²SCAN single point with independent-particle optics (6 atoms, 1,024 k-points, 127 bands, k·p interpolation between the k-points, spin-polarised): 1.7 min on 16 vCPUs (Intel Xeon)."]}}